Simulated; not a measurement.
{"property": "capture of carriers at a defect's level", "host": "α-quartz SiO₂", "formula": "SiO2", "space_group": "P3_221", "defect": "a vacancy of O next to a vacancy of Si", "symbol": "v_O–v_Si", "level": "(-1/-2)", "method": "Every value is calculated by DFT, and not measured, in our plane-wave PAW DFT code. Each is under its method's name: the screened hybrid HSE06; DD-r²SCAN, which is r²SCAN with a share of 1/ε∞ = 0.417 of unscreened exact exchange; the middle-range hybrid HISS; or plain r²SCAN, whose gap is too narrow. The cell has 144 sites, on r²SCAN's lattice, with one mean-value k-point and smooth cutoffs centred on 510 eV (HSE06 and HISS) and 540 eV (DD-r²SCAN and r²SCAN). Each charge's start came from a search of many sites, shapes and spins in r²SCAN and HSE06, on an earlier build. HSE06 relaxed those starts. To find two states that a downhill path joins, one charge's structure is then given the other charge and relaxed. Each method relaxed both states at those spins, and followed each along the line through the minima, with closed shells kept unpolarised. Lower electronic states were searched for at both minima's structures, and not at the other points. The points take a looser SCF tolerance than the default, which moved a test's energy by under 0.2 meV. Where the carrier leaves its orbital on the defect, the difference of the two curves is extended as a straight line. Levels have Kumagai and Oba's correction (Phys. Rev. B 89, 195205), and count from that method's own band edges. The ions beyond the cell are added, as a second vibration that a point charge displaces, to the relaxation energies, Huang–Rhys factors, light, barriers and cross-sections. Cross-sections follow Alkauskas, Yan and Van de Walle (Phys. Rev. B 90, 075202), on each method's anharmonic curves. All take HSE06's electron–phonon coupling with the bands within 26 meV of the edge, uncorrected for the cell's charge, and a point charge's Sommerfeld factor at HSE06's harmonic mean mass. That analysis is by our own code. There is no spin–orbit coupling, dispersion term, vibrational entropy or narrowing of the gap by vibrations.", "lab_check": {"result": "This kind missed most of the marks that were set before it was compared with measurements. Only its levels passed. The figures are HSE06's, mostly for Si, Ge and GaN, and no gate oxide or silicon nitride was checked.", "levels": "Passed in HSE06 and DD-r²SCAN, and missed in the other two. 55 of 57 were found, and missed by 0.13 eV on average (10% of the gap), and by up to 0.67. DD-r²SCAN's missed by 0.13, HISS's by 0.18 and r²SCAN's by 0.28. Differences within a host missed by 0.14 eV, which is 90% of their mean size, though those over 0.2 eV had the right sign in 93% of pairs. The only three in oxides (Ga₂O₃ and ZnO) were all about 0.4 eV too shallow (34 to 71% of their depth). HSE06's gaps of GaN and AlN are 8% too narrow, and the other hybrids' 5 to 16% too wide. Oxides' gaps may be further off.", "relaxation_energies": "Missed. 20 were too large by 0.17 eV on average (53% of the measured mean), as an offset and not a factor, and the other hybrids' were larger still. In GaN about 0.07 eV of that comes from how the measured ones are defined. Changes within a host were good to 28%, and those over 0.1 eV had the right sign in 96% of pairs. Ten phonon energies were 37% too low, largely as they leave out the ions beyond the cell.", "light": "Missed. All 16 energies were too low, by 0.45 eV on average (17%; DD-r²SCAN's missed by 12% and HISS's by 11%) and by up to 1.3 in ZnO, though changes over 0.2 eV within a host all had the right sign. Ten widths in GaN were within 11% on average, but their order was unreliable.", "cross_sections": "Missed badly. 30 of 44 got a value. The 16 that release under three times their relaxation energy were off by a median factor of 10, and by up to 10⁵. The other 14 were off by a median factor of about 6,000, and by up to 10¹⁰ or more, nearly all too low, as were all 7 at attractive centres.", "barriers": "Missed. The cross-sections' own had a value for only 11, which missed by 0.02 eV on average, or as much as their size. Of the 16 classical barriers on the curves, 8 were under 0.1 eV, and the rest were 0.12 to 2.3 eV. So a high barrier or a small cross-section here doesn't show that the real capture is slow."}, "known_error": "A random sample, of 69 levels of 25 defects, was repeated in HSE06 in a cell about twice as large, at one k-point. In gaps over 2 eV the levels moved by 0.3% of the gap on average, the relaxation energies by 1.5% of their mean and the barriers by 5% of theirs. In narrower gaps those were 1.3%, 7% and 27%, the last mostly in a few cases. Cross-sections typically moved under twofold, but at worst by over 10⁵ (in Ge). By the later, fuller set of those repeats, about one in nine distances between the minima, and one in seven Huang–Rhys factors, moved by 10% or more. Searching 26 crossings in all coordinates changed their barriers by about 20% of their mean, and lowered 5 by over 0.1 eV. In a small cell, VASP's HSE06 repeated 172 sums of the two relaxation energies to 0.3% of their mean in the wider gaps, and to 0.5% in the narrower. In one more it ended in another electronic state, and was 55% higher. A barrier that rests on an extended curve is rough. Searching 61 defects again, with three times the random moves, found a lower state at 7 of their 183 stable charges (4%).", "definitions": "Q is the mass-weighted distance along the straight line from the higher charge's minimum (x = 0) to the lower's (x = 1). A charge's relaxation energy is its energy at the other's structure above its own minimum. Its phonon energy is from the cell's curvature along Q about that minimum, and its Huang–Rhys factor counts the phonons in its relaxation. A barrier on the curves is the least classical energy at which the two states meet, with the carrier at its band's edge. Tunnelling or a crossing off the line can make a real activation energy far lower, and a repulsive centre's field adds to it. Marcus's is (released − λ)²/4λ, for the mean relaxation energy λ, where the two are within twofold. A capture is inverted if it releases more than the final charge's relaxation energy. Light's energies are vertical ones, between the level and that band's edge. They're given where they lie in the gap and both charges keep the carrier on the defect, and don't show that it glows. A width is at half height, for a Gaussian. It takes one vibration along the line for all those in the cell, and so is narrower than they would give wherever soft and stiff ones both take part. A cross-section is for direct capture by many phonons alone, into one final structure, and is the coefficient over √(3kT/m), with the density-of-states mass. It leaves out capture through excited or hydrogen-like states, other vibrations, Auger capture and light, so a real one can be far larger. The carrier is taken to be in its band, though many oxides trap holes by themselves. A host's atom between the sites, with an empty site beside it, has sometimes just swung aside by about 1 Å, with its bonds whole. A small v is a vacancy.", "notes_with_values_in_HSE06_unless_they_name_another_method": ["Some of these results are doubtful; see the notes after them."], "band_gap_eV": {"HSE06": 7.82, "DD-r²SCAN": 10.58, "HISS": 8.97, "r²SCAN": 6.61}, "level_above_valence_band_eV": {"HSE06": 4.01, "DD-r²SCAN": 6.0, "HISS": 4.8, "r²SCAN": 3.05}, "distance_between_the_minima_u½Å": {"HSE06": 2.52, "DD-r²SCAN": 2.72, "HISS": 2.69, "r²SCAN": 2.48}, "longest_move_of_an_atom_Å": {"HSE06": 0.32, "DD-r²SCAN": 0.34, "HISS": 0.33, "r²SCAN": 0.32}, "part_of_each_relaxation_energy_from_ions_beyond_the_cell_eV": 0.33, "states": [{"charge": -1, "net_spin_μB": 1, "structure_in_HSE06": "One O lies between the sites, with 2 Si at 1.63 to 1.66 Å. One O lies between the sites, with 2 Si at 1.62 to 1.85 Å. One O lies between the sites, with 2 Si at 1.62 to 1.63 Å. One O lies 0.89 Å from a 2-fold site of O, with 2 Si at 1.62 to 1.80 Å. A 4-fold site of Si is empty, 2.94 Å from the O, 1.62 Å from the O and 5.69 Å from the O. A 2-fold site of O is empty, 1.19 Å from the O, 3.86 Å from the O and 1.70 Å from the O. A 2-fold site of O is empty, 1.50 Å from the O, 1.71 Å from the O and 4.14 Å from the O. A 2-fold site of O is empty, 3.61 Å from the O, 6.36 Å from the O and 1.06 Å from the O.", "relaxation_energy_eV": {"HSE06": 1.34, "DD-r²SCAN": 1.43, "HISS": 1.43, "r²SCAN": 1.07}, "phonon_energy_meV": {"HSE06": 36, "DD-r²SCAN": 35, "HISS": 35, "r²SCAN": 35}, "Huang_Rhys_factor": {"HSE06": 30.0, "DD-r²SCAN": 34.0, "HISS": 34.0, "r²SCAN": 23.0}}, {"charge": -2, "net_spin_μB": 0, "structure_in_HSE06": "One O lies between the sites, with 2 Si at 1.62 to 1.66 Å. One O lies between the sites, with 2 Si at 1.62 to 1.84 Å. One O lies between the sites, with 2 Si at 1.62 to 1.63 Å. One O lies 0.88 Å from a 2-fold site of O, with 2 Si at 1.62 to 1.82 Å. A 4-fold site of Si is empty, 2.96 Å from the O, 1.67 Å from the O and 5.70 Å from the O. A 2-fold site of O is empty, 1.17 Å from the O, 3.89 Å from the O and 1.70 Å from the O. A 2-fold site of O is empty, 1.51 Å from the O, 1.75 Å from the O and 4.15 Å from the O. A 2-fold site of O is empty, 3.60 Å from the O, 6.39 Å from the O and 1.06 Å from the O.", "relaxation_energy_eV": {"HSE06": 1.42, "DD-r²SCAN": 1.48, "HISS": 1.47, "r²SCAN": 1.35}, "phonon_energy_meV": {"HSE06": 38, "DD-r²SCAN": 36, "HISS": 37, "r²SCAN": 37}, "Huang_Rhys_factor": {"HSE06": 31.0, "DD-r²SCAN": 34.0, "HISS": 34.0, "r²SCAN": 30.0}}], "electron_capture": {"reaction": "v_O–v_Si(-1) + e⁻ → v_O–v_Si(-2)", "centre": "repulsive", "energy_released_eV": {"HSE06": 3.81, "DD-r²SCAN": 4.58, "HISS": 4.17, "r²SCAN": 3.56}, "Marcus's_barrier_eV": {"HSE06": 1.07, "DD-r²SCAN": 1.68, "HISS": 1.28, "r²SCAN": 1.14}, "emitted_light_eV": {"HSE06": 2.4, "DD-r²SCAN": 3.11, "HISS": 2.7, "r²SCAN": 2.2}, "its_width_at_0_K_eV": {"HSE06": 0.67, "DD-r²SCAN": 0.67, "HISS": 0.67, "r²SCAN": 0.67}, "absorbed_light_that_frees_the_carrier_eV": {"HSE06": 5.16, "DD-r²SCAN": 6.02, "HISS": 5.6, "r²SCAN": 4.62}, "doubts_on_the_cross_section": "A point charge overstates the repulsion of so heavy or weakly screened a carrier.", "direct_multiphonon_cross_section_at_300_K_cm²": {"HSE06": "under 1e-24", "DD-r²SCAN": "under 1e-24", "HISS": "under 1e-24", "r²SCAN": "under 1e-24"}, "in_HSE06": {"coupling_eV_per_u½Å": 0.0045, "coupling_taken_at": "v_O–v_Si(-1)", "Sommerfeld_factor_at_300_K": 3.5e-05}}, "hole_capture": {"reaction": "v_O–v_Si(-2) + h⁺ → v_O–v_Si(-1)", "centre": "attractive", "energy_released_eV": {"HSE06": 4.01, "DD-r²SCAN": 6.0, "HISS": 4.8, "r²SCAN": 3.05}, "barrier_rests_on_an_extended_curve_in": "HSE06, DD-r²SCAN, HISS and r²SCAN", "barrier_on_the_curves_eV": {"DD-r²SCAN": "over 2.5"}, "Marcus's_barrier_eV": {"HSE06": 1.25, "DD-r²SCAN": "over 2.5", "HISS": 1.94, "r²SCAN": 0.7}, "emitted_light_eV": {"HSE06": 2.66, "DD-r²SCAN": 4.56, "HISS": 3.37, "r²SCAN": 1.98}, "its_width_at_0_K_eV": {"r²SCAN": 0.55}, "absorbed_light_that_frees_the_carrier_eV": {"HSE06": 5.42, "DD-r²SCAN": 7.47, "HISS": 6.27, "r²SCAN": 4.4}, "no_cross_section": "No usable electron–phonon coupling was obtained."}, "agreement_between_methods": {"the_level_lies": {"in the gap's upper half": "HSE06, DD-r²SCAN and HISS", "in the gap's lower half": "r²SCAN"}, "the_lower_barrier_on_the_curves_is": {"the electron's": "HSE06, DD-r²SCAN, HISS and r²SCAN"}, "the_electron's_capture_is": {"inverted": "HSE06, DD-r²SCAN, HISS and r²SCAN"}, "the_hole's_capture_is": {"inverted": "HSE06, DD-r²SCAN, HISS and r²SCAN"}, "range_of_λ_among_the_hybrids_as_percent_of_its_mean": 5}, "atoms_in_HSE06": {"orbital_that_takes_the_carrier": "By Löwdin's projections at x = 0.5 and one k-point, which can make like atoms differ, it has 86% on O6 (mostly p), and 5% on the half of the atoms that is furthest from the defect.", "bonds_and_near_distances_that_change_most_Å_from_-1_to_-2": ["Si6–O6 1.653 → 1.533", "Si6–O9 1.610 → 1.677", "Si6–O8 1.601 → 1.661", "Si6–O10 1.607 → 1.662", "O6–O4 3.198 → 3.239", "O10–Si8 1.614 → 1.581", "O8–Si7 1.608 → 1.582", "O5–O6 2.844 → 2.821"], "columns": "atom | place at x = 0, in Å from the defect's middle | move to x = 1, in Å | moments at x = 0 and 1, in μB | Bader charges likewise", "nearest_atoms": ["O2 | -1.82 2.75 0.20 | -0.01 0.00 0.00 | 0.00 0.00 | -1.68 -1.68", "O3 | -0.15 0.57 -0.33 | -0.02 0.01 0.03 | 0.00 0.00 | -1.67 -1.67", "O4 | 0.98 -1.92 0.57 | -0.01 -0.03 0.05 | 0.00 0.00 | -1.64 -1.64", "Si1 | -1.11 1.76 -0.88 | 0.00 0.00 0.00 | 0.00 0.00 | 3.35 3.35", "Si2 | 0.23 -0.52 0.87 | 0.01 -0.01 0.00 | 0.00 0.00 | 3.33 3.33", "Si3 | -2.37 4.15 0.81 | -0.01 0.00 0.00 | 0.00 0.00 | 3.35 3.35", "O5 | 0.63 -3.61 -1.15 | -0.06 -0.07 0.08 | 0.01 0.00 | -1.65 -1.65", "Si4 | 4.28 -3.88 2.29 | 0.01 0.01 0.00 | 0.00 0.00 | 3.33 3.33", "Si5 | 1.68 -3.62 0.28 | -0.01 0.00 0.01 | 0.00 0.00 | 3.34 3.34", "O6 | 2.09 -1.51 -2.40 | -0.30 -0.06 -0.09 | 0.88 0.00 | -0.86 -1.62", "O7 | -2.93 5.24 -0.24 | -0.01 0.00 0.00 | 0.00 0.00 | -1.68 -1.68", "O8 | 2.51 1.08 -1.78 | -0.01 -0.09 -0.01 | 0.01 0.00 | -1.67 -1.68", "Si6 | 2.43 0.01 -2.97 | -0.10 -0.21 0.04 | 0.05 0.00 | 3.33 3.30", "O9 | 1.37 0.50 -4.07 | 0.06 0.06 -0.05 | 0.01 0.00 | -1.67 -1.68", "O10 | 3.89 -0.24 -3.59 | -0.01 -0.02 0.05 | 0.04 0.00 | -1.66 -1.69", "Si8 | 4.93 0.24 -4.74 | -0.06 -0.02 0.05 | 0.00 0.00 | 3.35 3.34"]}, "curves_in_HSE06": {"columns": "x | Q in u½Å | the cell's energy in eV above its own minimum, of v_O–v_Si(-1) | of v_O–v_Si(-2). Brackets mark a point that the curve leaves out, as one charge's electrons are changing their state there or before it, and a dash one that wasn't obtained.", "points": ["-1.68 | -4.23 | 2.590 | 6.758", "-1.21 | -3.06 | 1.390 | 4.830", "-0.78 | -1.97 | 0.591 | 3.254", "-0.37 | -0.93 | 0.136 | 1.988", "0.00 | 0.00 | 0.000 | 1.084", "0.25 | 0.63 | 0.064 | 0.617", "0.50 | 1.26 | 0.256 | 0.276", "0.75 | 1.89 | 0.577 | 0.069", "1.00 | 2.52 | (1.010) | 0.000", "1.35 | 3.42 | (1.730) | 0.139", "1.74 | 4.39 | (2.575) | 0.592", "2.15 | 5.41 | – | 1.384", "2.59 | 6.54 | – | 2.575"]}, "host_crystal": {"primitive_cell_Å": ["4.9192 0.0000 0.0000", "-2.4596 4.2602 0.0000", "0.0000 0.0000 5.4160"], "supercell_matrix": [[-2, 1, 0], [-2, -3, 0], [2, 1, 2]], "nearest_image_Å": 13, "means_over_directions_in_r²SCAN": {"optical_permittivity": 2.4, "static_permittivity": 4.5, "mean_longitudinal_optical_phonon_meV": 124}, "masses_of_one_band_and_valley_in_HSE06": {"electron": {"density_of_states": 0.49, "harmonic_mean": 0.49}, "hole": {"density_of_states": 4.2, "harmonic_mean": 3.0}}}, "notes_on_the_results": {"notes_with_values_in_HSE06_unless_they_name_another_method": ["In v_O–v_Si(-1) the parts have moved apart.", "In v_O–v_Si(-2) the parts have moved apart.", "In HSE06, DD-r²SCAN and HISS the carrier changes its orbital on the defect between the minima. The curves keep to one orbital, so barriers beyond that change are less sure.", "A level that involves a strongly relaxed state can depend on the cell. "]}, "run_times": ["HSE06 relaxation and search for lower electronic states in our DFT code, 3 runs (142 atoms): 17 to 32 s each on one H200.", "HSE06 in our DFT code: both charges' relaxations, the points of both curves, and the searches for lower electronic states (142 atoms): 185 s on one H200.", "HSE06 relaxation of the perfect supercell, and band edges in the primitive cell, in our DFT code (144 atoms): 15 s on one H200.", "HSE06 electron–phonon couplings with the band edges in our DFT code (142 atoms): 118 s on one H200.", "DD-r²SCAN in our DFT code: both charges' relaxations, the points of both curves, and the searches for lower electronic states (142 atoms): 238 s on one H200.", "DD-r²SCAN relaxation of the perfect supercell, and band edges in the primitive cell, in our DFT code (144 atoms): 14 s on one H200.", "HISS in our DFT code: both charges' relaxations, the points of both curves, and the searches for lower electronic states (142 atoms): 230 s on one H200.", "HISS relaxation of the perfect supercell, and band edges in the primitive cell, in our DFT code (144 atoms): 24 s on one H200.", "r²SCAN in our DFT code: both charges' relaxations, the points of both curves, and the searches for lower electronic states (142 atoms): 355 s on 32 vCPUs (AMD EPYC).", "r²SCAN relaxation of the perfect supercell, and band edges in the primitive cell, in our DFT code (144 atoms): 10 s on 32 vCPUs (AMD EPYC)."]}